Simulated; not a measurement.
{"formula": "Ba3AlO4F", "space_group": "Pnma", "property": "electronic permittivity and Born charges", "method": {"name": "HSE06 perturbation theory, with the ions held, on the structure from r²SCAN", "program": "dft", "known_error": "In our tests of HSE06 on 19 crystals without moments, the electronic permittivity was typically 2% from the measured one, and at worst 35% too low."}, "notes": ["The indices and the reflectance, at normal incidence, hold well below the gap and above the vibrations, and the polarisability is by Clausius and Mossotti's relation. A single permittivity is a mean over directions, and the single index and the reflectance follow from the mean electronic permittivity. The principal indices are listed lowest first, and the birefringence is their spread.", "Tensors have x along a and y in the plane of a and b, and a Born tensor is that of the atom at its site's listed position, with a row for each direction of the field. An element's sites are numbered in the structure's order.", "The structure's stability wasn't tested in HSE06.", "The remaining notes are on the crystal's structure and ground state.", "The gap in r²SCAN is typically 20 to 30% too narrow, by our tests."], "structure": {"cell": {"a": 10.441, "b": 8.136, "c": 7.259}, "sites": [["Ba", "4c", 0.035, 0.25, 0.0993], ["Ba", "8d", 0.1673, 0.0249, 0.6001], ["Al", "4c", 0.3976, 0.25, 0.8104], ["O", "4c", 0.2324, 0.25, 0.8704], ["O", "4c", 0.4898, 0.25, 0.0153], ["O", "8d", 0.0717, 0.5655, 0.1936], ["F", "4c", 0.2716, 0.25, 0.3372]], "relaxed_in": "r²SCAN", "starting_structure": "a guess, made by putting other elements into another crystal's structure, and relaxing or resizing it with learned potentials"}, "values": {"electronic_permittivity": 3.26, "refractive_index": 1.8, "principal_refractive_indices": [1.787, 1.809, 1.817], "birefringence": 0.03, "reflectance_below_the_gap": 0.082, "electronic_polarisability_Å3_per_formula_unit": 15.8, "electronic_permittivity_tensor": [[3.27, 0, 0], [0, 3.3, 0], [0, 0, 3.19]], "born_charges_e": [{"site": "Ba1", "mean": 2.67, "tensor": [[2.38, 0, -0.02], [0, 2.81, 0], [-0.07, 0, 2.82]]}, {"site": "Ba2", "mean": 2.64, "tensor": [[2.8, -0.02, 0.17], [0.01, 2.69, 0.24], [0.18, 0.25, 2.43]]}, {"site": "Al", "mean": 2.31, "tensor": [[2.31, 0, 0.03], [0, 2.43, 0], [0.05, 0, 2.18]]}, {"site": "O1", "mean": -2.26, "tensor": [[-2.46, 0, 0.04], [0, -2.11, 0], [0.08, 0, -2.2]]}, {"site": "O2", "mean": -2.23, "tensor": [[-2.17, 0, -0.1], [0, -2.31, 0], [-0.08, 0, -2.21]]}, {"site": "O3", "mean": -2.18, "tensor": [[-2.12, -0.06, 0.01], [-0.07, -2.41, -0.18], [0.03, -0.24, -2.01]]}, {"site": "F", "mean": -1.42, "tensor": [[-1.44, 0, 0.13], [0, -1.4, 0], [0.01, 0, -1.43]]}]}, "ground_state": {"method": "r²SCAN", "program": "dft", "energy_above_hull_meV_per_atom": 0, "magnetic_order": "none"}, "run_times": {"this_property": ["HSE06 single point (36 atoms, 4 k-points): 23 s on 16 vCPUs (Intel Xeon).", "HSE06 DFPT permittivity and Born charges with their ground state (36 atoms, 4 k-points, further k-points of its own for the field's response): 2.3 min on 16 vCPUs (Intel Xeon).", "Together these used 43 vCPU-minutes."]}}